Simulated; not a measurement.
{"formula": "Bi3InSn2Se8", "space_group": "C2/m", "property": "orbital make-up of the electronic states", "method": {"name": "r²SCAN+rVV10, with Löwdin's projections of the states", "program": "our DFT code", "known_error": "In our tests on 61 crystals, our DFT code and VASP agreed within 0.05 eV on a centre and 1 point on a share nine times in ten, but another choice of orbitals often changes a share by 10 to 60% of itself, and typically moves a centre by 0.1 eV, or by 0.3 for an early metal's d and 0.7 for a metal's p."}, "notes": ["Our DFT code projects the states on free atoms' orbitals, made orthogonal by Löwdin's method, and our own script averages over energy, so counts and shares are approximate.", "A shell's centre is the mean energy of the middle 80% of its filled states, over all its element's atoms, and its marks are the means around their 10% and 90% points. Its count includes its share of the bonds, so a formally empty shell has one too.", "Energies are from the valence-band top, and states are counted down to −17 eV. A shell may have gaps between its marks, so its centre is a mean and needn't be a level. Weight in a distant band can pull a mark far out, and the centre too.", "The shares of the highest filled and the lowest empty state are means over any states that are degenerate with them. Those within 0.3 eV can differ, since a flatter band nearby can outweigh that state.", "The rest of the states lies in shells that aren't named, such as most elements' outer s, or in no orbital, as between the atoms.", "These states are calculated without spin–orbit coupling, which would split Bi 6p, In 5p, Se 4p and Sn 5p, and could mix or swap the make-up of the band edges.", "The remaining notes are on the crystal's structure and ground state.", "Without spin–orbit coupling, the gap in r²SCAN+rVV10 of a compound of Pb, Bi or Po can be far wider than the real one, as it is in PbTe and Bi₂Te₃.", "With spin–orbit coupling a gap in r²SCAN+rVV10 is usually too narrow, so it needn't be nearer the real one than the gap without."], "values": {"filled_shells": {"Bi 6s": {"electrons_per_atom": 2.0, "centre_eV": -10.7, "lower_mark_eV": -14.0, "upper_mark_eV": -4.0}, "Bi 6p": {"electrons_per_atom": 2.3, "centre_eV": null, "lower_mark_eV": null, "upper_mark_eV": -2.1}, "In 5s": {"electrons_per_atom": 1.0, "centre_eV": -5.94, "lower_mark_eV": -11.7, "upper_mark_eV": -3.4}, "In 5p": {"electrons_per_atom": 1.6, "centre_eV": null, "lower_mark_eV": null, "upper_mark_eV": -1.7}, "Sn 5s": {"electrons_per_atom": 1.9, "centre_eV": -5.44, "lower_mark_eV": -8.1, "upper_mark_eV": -0.6}, "Sn 5p": {"electrons_per_atom": 1.8, "centre_eV": null, "lower_mark_eV": null, "upper_mark_eV": -0.9}, "Se 4p": {"electrons_per_atom": 4.5, "centre_eV": -2.58, "lower_mark_eV": -5.4, "upper_mark_eV": -0.9}}, "shares_within_0.3_eV_of_the_valence_band_top_percent": {"Se 4p": 65, "Sn 5s": 18, "Sn 5p": 9, "Bi 6p": 3, "Bi 6s": 1, "In 5p": 1, "the rest": 3}, "shares_within_0.3_eV_of_the_conduction_band_bottom_percent": {"Bi 6p": 66, "Se 4p": 12, "Sn 5p": 2, "Bi 6s": 1, "Sn 5s": 1, "the rest": 17}, "shares_of_the_highest_filled_state_percent": {"Se 4p": 67, "Sn 5s": 19, "Sn 5p": 6, "Bi 6s": 3, "Bi 6p": 2, "the rest": 2}, "shares_of_the_lowest_empty_state_percent": {"Bi 6p": 72, "Se 4p": 4, "Sn 5p": 2, "Bi 6s": 1, "In 5p": 1, "the rest": 20}}, "structure": {"cell": {"a": 13.636, "b": 4.123, "c": 15.429, "beta": 114.09}, "sites": [["Bi", "2a", 0, 0, 0], ["Bi", "4i", 0.3495, 0, 0.1396], ["In", "2d", 0, 0.5, 0.5], ["Sn", "4i", 0.2819, 0, 0.6428], ["Se", "4i", 0.0028, 0, 0.1918], ["Se", "4i", 0.1184, 0, 0.4648], ["Se", "4i", 0.3354, 0, 0.9365], ["Se", "4i", 0.3397, 0, 0.3209]], "relaxed_in": "r²SCAN+rVV10", "starting_structure": "a calculated one from the Open Quantum Materials Database"}, "ground_state": {"method": "r²SCAN+rVV10", "program": "our DFT code", "energy_above_hull_meV_per_atom": 8, "magnetic_order": "none"}, "notes_on_the_results": {"notes": ["Part of Bi 6p lies far down, among the s bands, which pull its lower mark down to −11.4 eV, and can pull its centre too, which comes out at −4.34 eV, so neither is given as a value.", "Part of In 5p lies far down, among the s bands, which pull its lower mark down to −13.2 eV, and can pull its centre too, which comes out at −5.97 eV, so neither is given as a value.", "Part of Sn 5p lies far down, among the s bands, which pull its lower mark down to −11.5 eV, and can pull its centre too, which comes out at −3.42 eV, so neither is given as a value."]}, "run_times": {"this_property": ["Our DFT code, r²SCAN+rVV10 single point with density of states (14 atoms, 8×8×8 k-mesh, 14×14×14 k-mesh for the density of states): 9.1 min on 16 vCPUs (AMD EPYC)."]}}